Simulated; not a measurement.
{"material": "amorphous SiO₂/largely crystalline HfO₂ with an oxide layer of 50% Tb and 50% Tm", "family": "dipole layers between amorphous silica and largely crystalline hafnia", "design": {"dopant": "Tb", "codopant": "Tm", "share": 50}, "added_cations_1e14_per_cm2": {"Tb": 3.63, "Tm": 3.63}, "method": "Learned potentials made this structure. NEP89 quenched the two films, and PET-MAD relaxed them, and then, with every mass set to 25 u, melted the middle of the stack at 5000 K, held it at 3200 K for 4.5 ps, cooled it to 1400 K in 9 ps and then to 100 K, and relaxed it. r²SCAN in our DFT code at 500 eV (PAW, Γ point, dipole correction) then relaxed it for up to 12 steps, towards 0.12 eV/Å. Atoms tagged 0 stayed where the potentials put them, and those tagged 2 moved as one body. The undoped stacks' and crystalline oxides' values were calculated beforehand in our DFT code, with the same PAW files. A threshold shift is the vacuum step of a blank, which is the same stack with a layer of HfO₂, less this stack's. The learned potential is poor for open 4f shells, so it melted Y in place of Tb, and only the DFT relaxation tells the two apart. There Tb is trivalent, with its 4f electrons held in the core, so their levels are left out of the gap. The learned potential is poor for open 4f shells, so it melted Lu in place of Tm, and only the DFT relaxation tells the two apart. There Tm is trivalent, with its 4f electrons held in the core, so their levels are left out of the gap.", "check_against_measurements": "This method missed its check: for six elements, differences between mean shifts were 0.32 V off, where 0.25 was allowed and predicting no change gives 0.44. That supports a large change's direction, and not its size. The other quantities are unchecked. No measured shift was compared for Tb. No measured shift was compared for Tm.", "limits": "There is no silicon channel, gate metal or fixed charge, and the layer was put at the interface by hand. The potentials have no explicit long-range electrostatics. PET-MAD's energies favour large dipoles more than r²SCAN's do, so it probably exaggerates differences between layers. The slab's free faces can set its gap. The melt's height is fixed by an assumed volume for each oxide, which the added thickness mostly repeats.", "note": "This is one small glass. Its step scatters from glass to glass by 0.6 to 1.2 V, depending on the layer, so only the mean of many is a prediction. A state's shares are as our DFT code divides it among the atoms, and another division would give other shares.", "caution": "Some of these results are doubtful; see the notes after them.", "zero_of_the_shifts": "The blank only adds HfO₂ to HfO₂, which should shift nothing, yet its vacuum step lies 0.26 ± 0.05 V from that of the stack with no layer, for an unknown cause. So the zero of these shifts is unsure by about that much, and those from the blank were mostly more negative than the measured ones.", "threshold_shift_of_all_cells_V": {"mean": -0.295, "standard_error": 0.077, "cells": 128, "mean_from_the_stack_with_no_layer": -0.03}, "r2SCAN": {"vacuum_step_hafnia_less_silica_eV": -2.139, "slab_gap_eV": 3.875, "highest_filled_state_shares": {"Si": 0.04, "O": 0.95, "Hf": 0.0, "Tm": 0.01, "Tb": 0.0}, "lowest_empty_state_shares": {"Si": 0.0, "O": 0.38, "Hf": 0.62, "Tm": 0.0, "Tb": 0.0}, "threshold_shift_V": 0.307, "largest_force_left_eV_per_angstrom": 0.332, "dopants": {"Tb": {"effective_coordination_number": 4.84, "oxygen_bond_angstrom": 2.282, "share_of_its_oxygens_on_Si": 0.58, "share_of_its_oxygens_on_Hf": 0.63}, "Tm": {"effective_coordination_number": 5.95, "oxygen_bond_angstrom": 2.246, "share_of_its_oxygens_on_Si": 0.6, "share_of_its_oxygens_on_Hf": 0.4}}, "Si_O_Si_bridges": 39, "oxygens_on_one_Si": 18, "O_O_bonds": 0}, "structure_from_the_learned_potentials": {"cell_angstrom": [10.5, 10.5, 29.0], "elements": "Si O O O O Si O Si O O O O O O O O Si O O O O Si Si O Si Si Si Si O O O O O O O O O Si O O O Si Si O O O Si O Si Si Si Si O O Si O O O O O O O Si Si O O Si Si O Si O O Hf O O O Hf O O Hf O Hf Hf Hf O O O Hf Hf Hf O O O O O O O O O O O Hf O Hf Hf O O O Hf Hf O Hf O Hf O O O O O Hf Hf O O O O O Hf O O O O Hf Hf O Hf O O O O O O O Hf Hf O O O Tm Tm O Tm Tm O O O Tb O Tb Tb O O Tb O O", "tags": "11111001100110100000000001110111011111111100100110011011011010110000000121211111112121121212121212212222112111111121222221222111221221112222122211111111111111111111", "positions_angstrom": [[3.814, 7.482, 12.92], [6.865, 0.576, 12.085], [8.532, 9.124, 10.506], [3.31, 7.65, 14.485], [4.239, 0.17, 10.444], [8.188, 0.898, 6.819], [1.486, 5.811, 5.17], [5.84, 4.504, 15.49], [1.3, 5.447, 12.389], [5.612, 6.841, 7.167], [10.018, 4.666, 8.429], [8.503, 3.475, 10.287], [3.206, 0.987, 13.102], [2.063, 1.444, 7.79], [0.039, 7.642, 11.576], [3.98, 1.221, 5.841], [5.26, 0.381, 6.412], [0.76, 6.857, 7.485], [5.217, 0.581, 8.013], [10.128, 4.132, 5.923], [8.543, 2.496, 7.146], [6.962, 6.324, 7.965], [1.515, 7.2, 6.079], [6.756, 0.891, 6.007], [4.861, 9.972, 9.121], [1.29, 6.632, 11.302], [9.81, 2.516, 10.568], [8.635, 7.771, 15.349], [9.312, 0.175, 5.845], [9.543, 9.023, 15.939], [8.866, 9.631, 12.936], [4.653, 6.114, 12.745], [3.102, 7.544, 6.293], [2.6, 7.558, 11.747], [7.143, 6.886, 12.245], [7.002, 0.868, 16.441], [6.23, 9.284, 9.694], [6.241, 5.678, 12.7], [1.529, 10.489, 10.06], [10.296, 1.726, 9.228], [6.704, 5.378, 9.315], [8.346, 0.709, 12.684], [1.259, 4.335, 5.884], [4.125, 8.691, 8.428], [1.388, 5.979, 9.81], [7.865, 5.227, 7.1], [2.407, 1.551, 6.16], [0.967, 9.268, 13.443], [1.573, 3.838, 12.401], [0.943, 5.465, 8.306], [9.067, 4.085, 7.178], [7.804, 9.154, 9.123], [8.187, 1.391, 14.185], [0.387, 9.993, 7.709], [10.13, 8.536, 12.891], [1.596, 9.962, 16.476], [1.448, 0.438, 5.464], [9.398, 1.487, 11.778], [6.467, 4.352, 11.784], [7.754, 7.709, 8.398], [0.622, 3.26, 11.207], [8.077, 10.421, 8.164], [6.921, 3.997, 10.221], [6.8, 1.726, 15.083], [0.643, 8.482, 5.527], [5.111, 9.277, 6.088], [0.287, 9.986, 6.086], [4.492, 8.036, 6.971], [2.027, 2.975, 5.426], [0.948, 0.635, 8.71], [1.867, 4.512, 7.387], [5.934, 2.78, 9.945], [8.489, 9.663, 22.291], [8.691, 6.082, 20.135], [4.608, 9.656, 23.778], [9.075, 0.666, 18.017], [10.049, 0.761, 19.757], [3.688, 0.8, 18.116], [1.244, 3.346, 13.93], [3.174, 2.569, 14.346], [0.761, 9.621, 19.92], [7.447, 6.192, 18.197], [0.654, 0.902, 23.388], [4.819, 7.909, 19.568], [7.374, 0.914, 22.008], [6.457, 3.922, 18.682], [2.231, 2.306, 16.136], [5.906, 0.909, 23.402], [2.556, 2.625, 18.025], [3.246, 6.147, 22.297], [3.457, 9.598, 20.119], [1.799, 9.649, 23.816], [6.123, 8.009, 17.829], [4.608, 6.151, 23.779], [3.507, 7.878, 17.913], [1.801, 6.146, 23.816], [8.742, 9.689, 20.182], [7.054, 6.163, 23.83], [1.804, 2.648, 23.815], [1.409, 6.077, 16.392], [4.658, 4.406, 21.814], [0.656, 7.9, 23.393], [4.654, 0.904, 21.816], [0.656, 4.399, 23.392], [2.164, 9.718, 18.415], [9.439, 2.64, 16.451], [4.611, 2.658, 23.771], [3.529, 4.506, 18.116], [7.787, 2.547, 17.826], [10.088, 7.911, 19.671], [3.169, 3.458, 12.346], [4.878, 0.774, 19.729], [6.562, 5.186, 14.215], [9.975, 4.529, 19.688], [9.901, 0.914, 21.804], [3.788, 2.666, 20.049], [9.906, 7.908, 21.809], [4.659, 7.899, 21.819], [9.859, 9.663, 23.762], [5.905, 4.409, 23.404], [8.492, 6.162, 22.297], [6.014, 6.256, 19.686], [7.376, 7.911, 22.012], [7.054, 2.66, 23.824], [7.051, 9.66, 23.821], [8.818, 4.586, 18.009], [4.835, 4.532, 19.655], [8.605, 7.862, 18.354], [2.128, 0.899, 22.0], [9.86, 6.157, 23.77], [9.074, 2.652, 19.967], [8.49, 2.663, 22.293], [3.244, 9.65, 22.299], [3.479, 6.21, 20.099], [2.114, 6.147, 18.303], [0.738, 6.152, 19.823], [9.903, 4.411, 21.808], [2.132, 7.898, 22.007], [7.376, 4.416, 22.013], [2.128, 4.399, 22.002], [1.184, 1.258, 18.658], [9.862, 2.659, 23.764], [5.907, 7.906, 23.406], [3.244, 2.651, 22.294], [4.649, 8.79, 12.484], [4.34, 4.043, 15.206], [9.679, 7.44, 14.051], [6.808, 8.871, 11.824], [7.43, 9.737, 18.313], [5.953, 9.54, 19.87], [1.225, 8.118, 15.51], [2.589, 9.978, 11.781], [6.856, 3.244, 15.906], [5.948, 5.668, 16.64], [0.973, 4.093, 18.294], [5.177, 7.617, 15.954], [5.494, 1.853, 14.156], [10.253, 4.615, 16.194], [5.038, 1.902, 11.721], [7.09, 8.181, 15.089], [8.74, 6.363, 16.184], [10.234, 0.664, 16.111], [6.624, 1.313, 18.977], [0.996, 7.968, 18.122]]}, "structure_after_r2SCAN": {"cell_angstrom": [10.5, 10.5, 29.0], "elements": "Si O O O O Si O Si O O O O O O O O Si O O O O Si Si O Si Si Si Si O O O O O O O O O Si O O O Si Si O O O Si O Si Si Si Si O O Si O O O O O O O Si Si O O Si Si O Si O O Hf O O O Hf O O Hf O Hf Hf Hf O O O Hf Hf Hf O O O O O O O O O O O Hf O Hf Hf O O O Hf Hf O Hf O Hf O O O O O Hf Hf O O O O O Hf O O O O Hf Hf O Hf O O O O O O O Hf Hf O O O Tm Tm O Tm Tm O O O Tb O Tb Tb O O Tb O O", "tags": "11111001100110100000000001110111011111111100100110011011011010110000000121211111112121121212121212212222112111111121222221222111221221112222122211111111111111111111", "positions_angstrom": [[3.867, 7.474, 12.812], [6.855, 0.582, 11.83], [8.548, 9.085, 10.512], [3.196, 7.683, 14.281], [4.183, 0.183, 10.378], [8.188, 0.898, 6.819], [1.486, 5.811, 5.17], [6.001, 4.449, 15.155], [1.085, 5.615, 12.32], [5.612, 6.841, 7.167], [10.018, 4.666, 8.429], [8.399, 3.51, 10.117], [3.164, 1.148, 12.822], [2.063, 1.444, 7.79], [0.283, 7.911, 11.211], [3.98, 1.221, 5.841], [5.26, 0.381, 6.412], [0.76, 6.857, 7.485], [5.217, 0.581, 8.013], [10.128, 4.132, 5.923], [8.543, 2.496, 7.146], [6.962, 6.324, 7.965], [1.515, 7.2, 6.079], [6.756, 0.891, 6.007], [4.861, 9.972, 9.121], [1.363, 6.706, 11.157], [9.766, 2.637, 10.361], [8.636, 7.888, 14.777], [9.312, 0.175, 5.845], [9.472, 9.122, 15.469], [8.974, 9.853, 12.779], [4.858, 6.186, 12.949], [3.102, 7.544, 6.293], [2.776, 7.454, 11.577], [7.186, 6.697, 11.822], [6.957, 0.472, 15.861], [6.228, 9.294, 9.732], [6.332, 5.561, 12.49], [1.47, 10.522, 10.079], [10.3, 1.771, 9.103], [6.594, 5.384, 9.248], [8.317, 0.834, 12.41], [1.259, 4.335, 5.884], [4.125, 8.691, 8.428], [1.504, 5.926, 9.758], [7.865, 5.227, 7.1], [2.407, 1.551, 6.16], [0.977, 9.426, 13.218], [1.417, 4.001, 12.224], [0.943, 5.465, 8.306], [9.067, 4.085, 7.178], [7.788, 9.153, 9.134], [8.128, 1.573, 13.864], [0.387, 9.993, 7.709], [10.19, 8.74, 12.494], [1.592, 10.134, 16.02], [1.448, 0.438, 5.464], [9.411, 1.619, 11.582], [6.2, 4.225, 11.552], [7.754, 7.709, 8.398], [0.52, 3.475, 10.982], [8.077, 10.421, 8.164], [6.812, 3.955, 10.012], [6.725, 1.63, 14.794], [0.643, 8.482, 5.527], [5.111, 9.277, 6.088], [0.287, 9.986, 6.086], [4.492, 8.036, 6.971], [2.027, 2.975, 5.426], [0.948, 0.635, 8.71], [1.867, 4.512, 7.387], [5.89, 2.733, 9.637], [8.78, 9.779, 21.709], [8.956, 6.205, 19.591], [4.9, 9.772, 23.195], [9.362, 0.837, 17.411], [10.318, 0.862, 19.173], [3.977, 0.875, 17.525], [1.031, 3.437, 13.706], [3.239, 2.722, 14.024], [1.014, 9.713, 19.331], [7.712, 6.291, 17.679], [0.946, 1.018, 22.806], [5.082, 8.052, 18.978], [7.665, 1.03, 21.426], [6.891, 4.201, 18.276], [2.318, 2.414, 15.747], [6.197, 1.025, 22.819], [2.858, 2.751, 17.584], [3.538, 6.263, 21.715], [3.728, 9.714, 19.554], [2.091, 9.765, 23.233], [6.417, 8.067, 17.237], [4.9, 6.267, 23.196], [3.783, 7.977, 17.323], [2.092, 6.263, 23.233], [9.012, 9.814, 19.6], [7.345, 6.279, 23.247], [2.095, 2.764, 23.232], [1.389, 6.005, 15.977], [4.95, 4.523, 21.231], [0.948, 8.016, 22.81], [4.946, 1.02, 21.234], [0.947, 4.516, 22.809], [2.408, 9.893, 17.855], [9.528, 2.798, 15.882], [4.903, 2.775, 23.188], [3.872, 4.637, 17.545], [8.174, 2.792, 17.469], [10.348, 8.03, 19.096], [3.021, 3.711, 12.169], [5.172, 0.889, 19.134], [6.899, 4.89, 13.868], [10.286, 4.673, 19.145], [10.193, 1.03, 21.222], [4.12, 2.79, 19.472], [10.197, 8.024, 21.226], [4.95, 8.015, 21.237], [10.15, 9.779, 23.18], [6.197, 4.525, 22.821], [8.783, 6.279, 21.714], [6.265, 6.432, 19.175], [7.668, 8.027, 21.429], [7.346, 2.777, 23.241], [7.343, 9.777, 23.238], [9.213, 4.758, 17.423], [5.132, 4.696, 19.105], [8.887, 7.953, 17.8], [2.419, 1.016, 21.418], [10.151, 6.274, 23.188], [9.328, 2.781, 19.378], [8.781, 2.78, 21.71], [3.536, 9.766, 21.716], [3.741, 6.318, 19.537], [2.34, 6.166, 17.785], [0.996, 6.317, 19.301], [10.195, 4.527, 21.225], [2.424, 8.014, 21.425], [7.668, 4.532, 21.43], [2.42, 4.515, 21.42], [1.561, 1.382, 18.322], [10.153, 2.775, 23.182], [6.199, 8.023, 22.824], [3.536, 2.767, 21.711], [4.706, 8.802, 12.465], [4.474, 4.136, 14.824], [9.694, 7.537, 13.52], [6.875, 8.781, 11.944], [7.707, 9.845, 17.634], [6.233, 9.671, 19.22], [1.202, 8.168, 15.256], [2.604, 9.985, 11.723], [6.796, 3.082, 15.725], [6.139, 5.709, 16.176], [1.439, 4.141, 18.133], [5.265, 7.647, 15.477], [5.407, 1.868, 13.891], [10.23, 4.76, 15.256], [5.06, 1.922, 11.48], [7.12, 8.227, 14.277], [8.729, 6.499, 15.614], [10.278, 0.798, 15.357], [6.874, 1.515, 18.37], [1.289, 8.049, 17.532]]}, "notes_on_the_results": {"known_limit": "Where our DFT code holds a lanthanide's 4f shell in the core, it uses pslibrary's PAW files with an added f projector. That projector was set by agreement with VASP, so a repeat in VASP isn't wholly independent. "}, "run_times": ["melt and quench of 2 cells with the learned potential PET-MAD, 64 runs (164 atoms): 1,967 to 5,433 s each on 4 vCPUs (AMD EPYC, Intel Xeon).", "r²SCAN relaxation in our DFT code, 128 runs (164 atoms): 155 to 978 s each on 16 vCPUs (AMD EPYC, Intel Xeon).", "HSE06 single point in our DFT code, 4 runs (164 atoms): 608 to 1,750 s each on 16 vCPUs (AMD EPYC, Intel Xeon)."]}